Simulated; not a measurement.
{"formula": "RuGa", "space_group": "Pm-3m", "property": "relaxed structure and ground state", "method": {"name": "PBEsol", "program": "VASP 6.6.1", "in_general": "The crystal is relaxed with density functional theory in VASP, a plane-wave PAW code, using PBEsol, a GGA functional, with spin. DFT starts from a learned potential's guess (PET-MAD or PET-OMat) where that lies near the starting structure, and from the starting structure too where the guess goes far. A few collinear magnetic orders are tried wherever a moment survives, and the relaxation keeps the starting symmetry unless such an order lowers it. All this is at 0 K, for perfectly ordered crystals, without zero-point energy, spin–orbit coupling, a Hubbard U or long-range dispersion forces. VASP gives the energies, forces and stresses, and our own optimiser moves the atoms and the cell, with the stress corrected for the finite cutoff."}, "structure": {"cell": {"a": 2.991}, "sites": [["Ru", "1a", 0, 0, 0], ["Ga", "1b", 0.5, 0.5, 0.5]], "relaxed_in": "PBEsol", "starting_structure": "a measured one from the Crystallography Open Database", "before_relaxation": {"space_group": "Pm-3m", "cell": {"a": 3.01}, "sites": [["Ru", "1a", 0, 0, 0], ["Ga", "1b", 0.5, 0.5, 0.5]]}}, "values": {"volume_Å3_per_atom": 13.38, "density_g_per_cm3": 10.6, "formation_energy_eV_per_atom": -0.298, "band_gap_eV": 0.0, "magnetic_order": "none"}, "measured": ["Measured at an unlisted temperature: a = 3.010 Å (Monatshefte für Chemie 94, 838, 1963; COD 1523920). The relaxed volume is 1.9% smaller."], "notes_on_the_results": {"notes": ["Relaxed RuGa: space group Pm-3m, 2 atoms in the primitive cell, 13.38 Å³ per atom, 10.60 g/cm³", "Neighbours: Ru has 8 Ga at 2.59 Å and 6 Ru at 2.99 Å. Ga has 8 Ru at 2.59 Å and 6 Ga at 2.99 Å.", "Formation energy: −0.298 eV per atom, from hcp Ru (space group P6_3/mmc) and α-Ga (space group Cmce).", "Magnetism: no moments. No lower state came from starting with parallel or opposed spins.", "Band gap (PBEsol): none, so it is a metal. The density of states at the Fermi level, averaged over about 0.1 eV, is 0.91 per eV per atom."]}, "run_times": {"this_calculation": ["VASP, PBEsol single point, 7 runs (light settings): from 10 s (2 atoms, 1,458 k-points) to 61 s (4 atoms, 1,024 k-points, spin-polarised) on 16 vCPUs (AMD EPYC), summing to 2.9 min.", "The learned potential PET-OMat, finite-difference Hessian to precondition DFT's relaxation, 2 runs (2 atoms): 9 to 11 s each on 4 vCPUs (AMD EPYC).", "VASP, PBEsol relaxation, 2 runs (2 atoms, 3 steps): 17 s (13×13×13 k-mesh) and 33 s (4,394 k-points) on 16 vCPUs.", "VASP, PBEsol single point with band energies (2 atoms, 1,458 k-points, bands at 146 k-points): 14 s on 16 vCPUs (Intel Xeon).", "Together these used 65 vCPU-minutes."]}}